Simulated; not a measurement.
{"formula": "Ba2ScHfSe6", "space_group": "Fm-3m", "property": "plasma frequency and Fermi velocity", "method": {"name": "r²SCAN+rVV10", "program": "The DFT code and BoltzTraP2 26.3.1", "known_error": "In our tests on 28 metals, its plasma frequencies missed the measured ones by 13% in the median and were mostly too high, most of all in the magnets Fe and FeSn, at 1.7 and 2.6 times the measured."}, "notes": ["BoltzTraP2 interpolated the bands from 195 irreducible k-points. The sums over the Fermi surface are at 300 K, without spin–orbit coupling. The plasma frequency is Drude's, unscreened. All electrons are taken to have one mean free path λ, which isn't calculated. Correlations that make electrons heavier are left out."], "values": {"plasma_frequency_eV": 2.31, "rms_fermi_velocity_1e5_m_per_s": 4.02, "resistivity_times_mean_free_path_1e-16_ohm_m2": 37.5}, "structure": {"cell": {"a": 10.402}, "sites": [["Ba", "8c", 0.25, 0.25, 0.25], ["Sc", "4a", 0, 0, 0], ["Hf", "4b", 0.5, 0.5, 0.5], ["Se", "24e", 0.2504, 0, 0]], "relaxed_in": "r²SCAN+rVV10", "starting_structure": "a calculated one from the Alexandria database"}, "ground_state": {"method": "r²SCAN+rVV10", "program": "dft", "energy_above_hull_meV_per_atom": 106, "magnetic_order": "none"}, "notes_on_the_results": {"notes": ["On their own k-mesh, these sums have 0.35 states per eV and atom at the Fermi level."]}, "run_times": {"this_property": ["r²SCAN+rVV10 single point with band energies, 2 runs (10 atoms, 6×6×6 k-mesh): 9 s (bands at 20 k-points) and 11 s (bands at 35 k-points) on 4 vCPUs (AMD EPYC).", "r²SCAN+rVV10 single point with band energies, 5 runs (10 atoms, 6×6×6 k-mesh): from 7 s (bands at 195 k-points) to 45 s (bands at 320 k-points) on 16 vCPUs, summing to 1.7 min.", "BoltzTraP2, band interpolation and Boltzmann transport, 4 runs (10 atoms, 6 bands): from 2 s (35 irreducible k-points) to 4 s (195 irreducible k-points) on 4 vCPUs (Intel Xeon), summing to 13 s.", "Together these used 29 vCPU-minutes."]}}